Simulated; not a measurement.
{"formula": "SrGaTaO5", "space_group": "C2/c", "property": "point defect", "of": {"defect": "O vacancy", "site": ["O", "8f", 0.2003, 0.4402, 0.9129]}, "method": {"name": "r²SCAN supercell at one k-point, searched from several starting structures in PBEsol, corrected for its size, and set against HSE06's band edges", "program": "VASP 6.6.1, with our DFT code for the band edges and the permittivity, and pydefect 0.10.1 for the correction", "known_error": "Seven anion vacancies' levels were 0.6 eV from measured ones on average; formation energies were 0.5 eV off for Schottky and Frenkel pairs, nearly all in halides, and a like calculation of neutral oxygen vacancies was 0.8 eV off."}, "notes": ["In such a compound of Ta, HSE06's gap may be too wide as well as too narrow, and the levels' depths err with it. The edges' error also passes into the formation energies of charged states, and of those with a shallow or localised carrier.", "The remaining notes are on the crystal's structure and ground state.", "In a wide-gap oxide of Ti, V, Nb, Ta, Mo or W, the gap in r²SCAN is typically 0 to 15% below the measured edge of absorption, by our tests."], "caution": "Some of these results are doubtful; see the notes after them.", "values": {"host_band_gap_eV": 5.22, "stable_charges": [2, 0], "further_charges_may_be_stable": true, "transition_levels": [{"charges": "+2/0", "above_valence_band_eV": 3.3, "below_conduction_band_eV": 1.92}], "formation_energy_with_fermi_level_at_valence_band_top_eV": {"+2": -5.09, "+1": -1.45, "0": 1.51}, "formation_energy_with_fermi_level_in_mid_gap_eV": 0.13, "growth_for_these_energies": {"favours_the_defect": "most", "chemical_potentials_from_elements_at_0_K_eV": {"O": -3.44}, "in_equilibrium_with": ["solid Sr₂Ta₂O₇ from the Materials Project", "solid GaO from our own calculations"]}, "opposite_growth": {"chemical_potentials_from_elements_at_0_K_eV": {"O": -1.1}, "in_equilibrium_with": ["O₂ gas at 1000 K and 1 bar"], "adds_to_formation_energy_eV": 2.34}, "capture_of_a_carrier": {"charge_before": 0, "captures": "hole", "zero_phonon_line_eV": 2.96, "relaxation_energy_eV": 1.34, "mean_phonon_energy_meV": 54, "huang_rhys_factor": 25.1, "classical_barrier_to_nonradiative_capture_eV": 0.49, "emission_peak_if_radiative_eV": 1.62, "emission_width_at_300_K_eV": 0.72}}, "structure": {"cell": {"a": 6.912, "b": 9.239, "c": 7.482, "beta": 113.98}, "sites": [["Sr", "4e", 0, 0.3301, 0.25], ["Ga", "4e", 0, 0.6864, 0.25], ["Ta", "4a", 0, 0, 0], ["O", "4e", 0, 0.062, 0.25], ["O", "8f", 0.0961, 0.2008, 0.5999], ["O", "8f", 0.2003, 0.4402, 0.9129]], "relaxed_in": "r²SCAN", "starting_structure": "a calculated one from the Alexandria database"}, "ground_state": {"method": "r²SCAN", "program": "our DFT code", "energy_above_hull_meV_per_atom": 0, "magnetic_order": "none"}, "notes_on_the_results": {"notes": ["Charges from +2 to 0 were calculated, in a supercell of 80 atoms whose images lie 10.5 Å apart. There, at one mean-value k-point, away from Γ, VASP relaxed ten defect structures with PBEsol, and then, with r²SCAN, the best at each charge that the defect held. A relaxation stops, often at its first step in the second functional, once it is predicted to gain under 4 meV more in the first or 8 meV in the second, and that gain is counted. One that runs out of steps may have up to 50 meV left. The size correction (after Kumagai and Oba) uses a static permittivity of 13 to 38 by axis. Of three sites it is on the one that is lowest at a charge of +2, by 0.32 and 0.68 eV in PBEsol. Its other charges were started only there, and on another site its levels may differ.", "Aligned by the mean electrostatic potential, HSE06's valence-band top lies 0.74 eV below r²SCAN's, and its conduction-band bottom 0.34 eV above r²SCAN's, whose gap is 4.14 eV with the supercell's settings. These values leave out spin–orbit coupling, which narrows the ground state's gap by 0.05 eV. Unless it is said below, a deep level stays put while those edges move, so its depth changes by that edge's shift.", "The level (+2/0) takes more than one electron at once (negative U), and there the charge +1 lies 0.34 eV higher.", "At a charge of +2, its nearest Ga (at first 1.84 Å away) moves about 0.95 Å outwards, and its nearest Ta (at first 1.98 Å away) moves about 0.4 Å outwards. At a charge of 0, its nearest Ga (at first 1.84 Å away) moves about 0.4 Å inwards, and its nearest Ta (at first 1.98 Å away) moves about 0.1 Å outwards.", "At a charge of 0 the defect can capture a hole from the valence-band top, which frees 2.96 eV. The atoms then move, by 4.1 amu^½ Å in mass-weighted distance, and give 1.34 eV to phonons, so the emission peaks at 1.62 eV. Of that relaxation, 0.39 eV is the correction for the cell's size, mostly for the ions' polarisation beyond it. The motion and its forces are only those within the cell. By the forces that set off that motion, the phonons' mean energy is 54 meV, and so the Huang–Rhys factor is 25. That makes the band 0.63 eV wide at half its height in the cold, and 0.72 eV at 300 K. The two states' parabolas cross 0.49 eV up, which is the classical barrier to capture without light. Any error in HSE06's gap passes into these energies. This capture is at the level (+1/0), 2.96 eV above the valence-band top and 2.26 eV below the conduction-band bottom. That isn't among the levels above, since the state at a charge of +1 misses being stable by 0.34 eV where it comes nearest. In that state, with one unpaired electron and 45% of the atoms' spin on one Ga, its nearest Ga (at first 1.84 Å away) moves about 0.05 Å inwards, and its nearest Ta (at first 1.98 Å away) moves about 0.25 Å outwards. Stiff modes rule the phonons' mean energy, so the Huang–Rhys factor is a lower bound. The hole is taken from its band's edge, though by this method it first traps itself in this crystal, by 0.84 eV, which would lower the zero-phonon line by as much. In our tests in GaN, this method's emission peaks were 0.15 to 0.9 eV too low.", "No run was made at a negative charge, since the search stops where PBEsol shows no level of the defect's own for more electrons, so such a state isn't ruled out.", "O₂ is taken as no richer than at 1000 K and 1 bar, and all else is at 0 K. With the Fermi level less than 2.55 eV above the valence-band top its energy is below zero, so it would form until it had pushed the Fermi level back."]}, "run_times": {"this_property": ["Our DFT code, r²SCAN single point (16 atoms, 45 k-points): 3 s on 4 vCPUs (AMD EPYC 9R05).", "Our DFT code, HSE06 single point with band energies (16 atoms, 24 k-points, bands at 1 k-point): 41 s on 16 vCPUs (AMD EPYC).", "Our DFT code, r²SCAN single point with band energies (16 atoms, 100 k-points, bands at 4 k-points): 12 s on 4 vCPUs (Intel Xeon 6975P-C).", "Our DFT code, r²SCAN DFPT Γ-point phonons, permittivity and Born charges with their ground state (16 atoms, 45 k-points, further k-points of its own for the field's response): 27 s on 16 vCPUs (AMD EPYC).", "pydefect, finite-size charge corrections, 10 runs: 2 to 4 s each on 4 vCPUs, summing to 27 s.", "Its runs, timed or not, include those on the perfect crystal, and any on an element, but not those behind its hull of competing phases."]}}